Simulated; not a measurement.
{"formula": "Mg3Au3Ga2", "space_group": "C2/m", "property": "plasma frequency and Fermi velocity", "method": {"name": "r²SCAN", "program": "The DFT code and BoltzTraP2 26.3.1", "known_error": "In our tests on 28 metals, its plasma frequencies missed the measured ones by 13% in the median and were mostly too high, most of all in the magnets Fe and FeSn, at 1.7 and 2.6 times the measured."}, "notes": ["BoltzTraP2 interpolated the bands from 3302 irreducible k-points. The sums over the Fermi surface are at 300 K, without spin–orbit coupling. The plasma frequency is Drude's, unscreened. All electrons are taken to have one mean free path λ, which isn't calculated. Correlations that make electrons heavier are left out."], "structure": {"cell": {"a": 18.306, "b": 3.344, "c": 4.625, "beta": 94.34}, "sites": [["Mg", "2a", 0, 0, 0], ["Mg", "4i", 0.1196, 0, 0.5445], ["Au", "2d", 0, 0.5, 0.5], ["Au", "4i", 0.3692, 0, 0.9651], ["Ga", "4i", 0.2471, 0, 0.2545]], "relaxed_in": "r²SCAN", "starting_structure": "a calculated one from the Alexandria database"}, "values": {"plasma_frequency_eV": 7.14, "rms_fermi_velocity_1e5_m_per_s": 10.4, "resistivity_times_mean_free_path_1e-16_ohm_m2": 10.9, "lowest_plasma_frequency_eV": 6.92, "highest_plasma_frequency_eV": 7.39, "resistivity_times_mean_free_path_along_best_axis_1e-16_ohm_m2": 10.2, "resistivity_times_mean_free_path_along_worst_axis_1e-16_ohm_m2": 11.4}, "ground_state": {"method": "r²SCAN", "program": "dft", "energy_above_hull_meV_per_atom": 82, "magnetic_order": "none"}, "notes_on_the_results": {"notes": ["The plasma frequency is 7.39 eV at 3° from the normal to the ab plane, 7.10 at 3° from a and 6.92 along b, with a root mean square of 7.14. On their own k-mesh, these sums have 0.32 states per eV and atom at the Fermi level.", "The resistivity times λ is 10.2 × 10⁻¹⁶ Ω m² normal to the ab plane, 11.4 along a and 11.4 along b, with a harmonic mean of 10.9."]}, "run_times": {"this_property": ["r²SCAN single point with band energies, 9 runs (8 atoms, 336 k-points): from 8 s (bands at 320 k-points) to 22 s (bands at 1,101 k-points) on 16 vCPUs, summing to 2.2 min.", "BoltzTraP2, band interpolation and Boltzmann transport, 3 runs (8 atoms, 6 bands): from 17 s (427 irreducible k-points) to 19 s (146 irreducible k-points) on 4 vCPUs (AMD EPYC), summing to 54 s.", "BoltzTraP2, band interpolation and Boltzmann transport (8 atoms, 6 bands, 3,302 irreducible k-points): 29 s on 32 vCPUs (AMD EPYC).", "Together these used 55 vCPU-minutes."]}}